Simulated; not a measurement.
{"formula": "K3Te2S", "space_group": "P-62m", "property": "relaxed structure and formation energy", "method": {"name": "r²SCAN+rVV10", "program": "dft"}, "notes": ["A learned potential took the relaxation's first steps, and DFT finished it. No distortion of lower symmetry was looked for, except any that an order of spins or orbitals brings, so the crystal may be unstable against one.", "The values with spin–orbit coupling rest on a further run, with no atom moved. All the others leave it out.", "The hull is built from a list of measured and predicted phases of these elements, in the same method. Most of those were relaxed by a learned potential and then loosely by DFT, which in a few left the potential's cell as it was.", "A label such as K1 counts that element's sites, in the structure's order.", "The formation energy is relative to bcc K, trigonal Te and orthorhombic S₈.", "Our list of phases has no other structure of this formula, so none was compared.", "With spin–orbit coupling a gap in r²SCAN+rVV10 is usually too narrow, so it needn't be nearer the real one than the gap without."], "caution": "Some of these results are doubtful; see the notes after them.", "structure": {"cell": {"a": 9.054, "c": 6.362}, "sites": [["K", "3f", 0.2875, 0, 0], ["K", "3g", 0.671, 0, 0.5], ["Te", "4h", "1/3", "2/3", 0.2197], ["S", "2e", 0, 0, 0.3316]], "relaxed_in": "r²SCAN+rVV10", "before_relaxation": {"source": "a calculated one, made by putting other elements into a structure from the Materials Project or the Crystallography Open Database and relaxing it with the learned potential PET-OMat", "space_group": "P-62m", "cell": {"a": 9.269, "c": 6.398}, "sites": [["K", "3f", 0.2907, 0, 0], ["K", "3g", 0.6741, 0, 0.5], ["Te", "4h", "1/3", "2/3", 0.2212], ["S", "2e", 0, 0, 0.3324]]}}, "values": {"formation_energy_eV_per_atom": -1.022, "energy_above_hull_meV_per_atom": 34, "cohesive_energy_eV_per_atom": 2.83, "band_gap_eV": 0.49, "gap_is_direct": false, "least_direct_gap_eV": 1.19, "density_g_per_cm3": 2.97, "volume_Å3_per_atom": 37.64, "magnetic_order": "none", "formation_energy_with_spin_orbit_eV_per_atom": -1.019, "band_gap_with_spin_orbit_eV": 0.28, "least_direct_gap_with_spin_orbit_eV": 1.03, "dimensions_of_bonding": 3, "is_polar": false, "nearest_neighbours_Å": {"S–S": 2.14, "Te–Te": 2.8, "K–S": 3.17}, "neighbours": {"K1": "2 S at 3.35 Å and 4 Te at 3.53 Å", "K2": "2 S at 3.17 Å (40° apart) and 4 Te at 3.52 Å", "Te": "1 Te at 2.80 Å and 6 K (3 at 3.52 and 3 at 3.53 Å)", "S": "1 S at 2.14 Å and 6 K (3 at 3.17 and 3 at 3.35 Å)"}, "lowest_mixture_of_other_formulas": [{"formula": "K2TeS2", "space_group": "Cmc2_1", "share_of_atoms": 0.417, "formation_energy_eV_per_atom": -0.984, "structure_is_by_analogy": true}, {"formula": "K5Te3", "space_group": "I4/m", "share_of_atoms": 0.333, "formation_energy_eV_per_atom": -1.177, "structure_is_from": "the Materials Project"}, {"formula": "K2Te2", "space_group": "Pbam", "share_of_atoms": 0.25, "formation_energy_eV_per_atom": -1.014, "structure_is_by_analogy": true}], "energy_above_that_mixture_meV_per_atom": 34}, "notes_on_the_results": {"notes": ["With a gap as narrow as this crystal's, r²SCAN+rVV10 can put the wrong valley lowest, as it does in Ge.", "The relaxed crystal is itself among the listed phases, one from OQMD.", "No moments survive from a start with parallel spins.", "The band gap is indirect, from Γ to A. The least direct gap lies at a point near k = (0.27, 0.25, 0.5). Here k is in the reciprocal axes of the conventional cell.", "In r²SCAN+rVV10, a gap as narrow as this crystal's is often half the real one, or less."], "on_the_method": {"known_error": "On compounds with a large volume per atom in our tests, it missed measured formation enthalpies by 0.06 eV per atom and volumes by 1.7% on average. Its competing phases and elements may have used any of our builds. Put on one zero, their energies agreed within 0.13 meV per atom in nine of ten, but about one magnetic run in fifty ended in another state."}}, "run_times": {"relaxation_and_ground_state": ["r²SCAN+rVV10 single point, 2 runs (12 atoms, 36 k-points): 16 s and 33 s (spin-polarised) on 4 vCPUs (Intel Xeon).", "r²SCAN+rVV10 relaxation, 2 runs (12 atoms): 16 s (80 k-points, 6 steps) and 16 s (96 k-points, 5 steps) on 16 vCPUs (Intel Xeon).", "r²SCAN+rVV10 single point with band energies, 3 runs (12 atoms, 80 k-points): from 6 s (bands at 26 k-points) to 19 s (bands at 37 k-points) on 16 vCPUs, summing to 38 s.", "r²SCAN+rVV10+SOC single point with band energies, 2 runs (12 atoms, 36 k-points): 15 s (with a search for the band edges over many further k-points) and 21 s (bands at 9 k-points) on 16 vCPUs (Intel Xeon).", "Together these used 32 vCPU-minutes."]}}